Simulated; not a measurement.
{"formula": "Ba2ScInS5", "space_group": "Cmc2_1", "property": "surface energy and band edges", "of": {"face": "(1 0 0)", "termination": "Ba2ScInS5, with Ba2ScInS5 at 2.01 Å beneath it as cut"}, "method": {"name": "r²SCAN+rVV10 on a slab, with HSE06 for the band edges that are marked so", "program": "dft", "known_error": "In our tests on ten faces, ionisation energies were on average 0.4 eV off in HSE06 and 0.8 in r²SCAN, and up to 1.1 and 1.7 too low (MgO), and seven faces' affinities 0.3 and 0.4 eV off on average, and up to 0.9 and 1.2; the surface energy is untested."}, "notes": ["The cut breaks 10.5 Ba–S (3.13 to 3.45 Å), 3.5 Sc–S (2.60 to 2.73 Å) and 1.8 In–S (2.47 Å) bonds per nm², for the two new faces together.", "The slab is bare and stoichiometric. A learned potential (PET-OMat) chose its cut and starting positions, from which r²SCAN+rVV10 relaxed it, with its middle held. A reconstruction may have been missed.", "The remaining notes are on the crystal's structure and ground state.", "The gap in r²SCAN+rVV10 is typically 20 to 30% too narrow, by our tests."], "caution": "Some of these results are doubtful; see the notes after them.", "values": {"surface_energy_J_per_m2": 0.86, "ionisation_energy_eV": 5.15, "electron_affinity_eV": 2.98, "ionisation_energy_hse06_eV": 5.47, "electron_affinity_hse06_eV": 2.64, "gap_at_face_eV": 2.17, "tensile_surface_stress_averaged_over_directions_N_per_m": 0.1, "outer_atoms_move_out_from_slab_middle_A": {"S": {"least": -0.49, "greatest": 0.35}, "Ba": -0.06, "Sc": -0.66, "In": -0.28}}, "structure": {"cell": {"a": 4.031, "b": 17.85, "c": 12.78}, "sites": [["Ba", "4a", 0, 0.1171, 0], ["Ba", "4a", 0, 0.1361, 0.3744], ["Sc", "4a", 0, 0.2141, 0.6648], ["In", "4a", 0, 0.4469, 0.2399], ["S", "4a", 0, 0.0554, 0.6285], ["S", "4a", 0, 0.2893, 0.0367], ["S", "4a", 0, 0.3112, 0.3048], ["S", "4a", 0, 0.3511, 0.6832], ["S", "4a", 0, 0.4955, 0.9094]], "relaxed_in": "r²SCAN+rVV10", "starting_structure": "a calculated one from the Alexandria database", "slab": {"atoms": 162, "thickness_A": 18.1, "surface_cell": {"a": 12.78, "b": 17.85, "gamma": 90.0}}}, "ground_state": {"method": "r²SCAN+rVV10", "program": "dft", "energy_above_hull_meV_per_atom": 14, "magnetic_order": "none"}, "notes_on_the_results": {"notes": ["The surface stress isn't converged with thickness: a thinner slab gives 0.3 N/m."]}, "run_times": {"this_property": ["The learned potential PET-OMat, first guess at the structure, which DFT may not use (18 atoms): 12 s on 4 vCPUs (Intel Xeon).", "The learned potential PET-OMat, screening and relaxations of candidate slabs, 4 runs (at most 128 atoms): from 58 s (1 face) to 6.8 min (14 faces) on 16 vCPUs (AMD EPYC), summing to 12 min.", "r²SCAN+rVV10 relaxation in a fixed cell, 4 runs (cell with vacuum): from 68 s (36 atoms, 8 k-points, 6 steps) to 3.1 min (162 atoms, 2 k-points, 8 steps) on 16 vCPUs (Intel Xeon), summing to 8.2 min.", "r²SCAN+rVV10 single point, 11 runs: from 25 s (36 atoms, 10 k-points, cell with vacuum) to 4.9 min (54 atoms, 56 k-points, cell with vacuum) on 16 vCPUs (Intel Xeon), summing to 20 min.", "r²SCAN+rVV10 single point, 5 runs: from 28 s (36 atoms, 3 k-points, cell with vacuum) to 45 s (18 atoms, 48 k-points) on 4 vCPUs (Intel Xeon), summing to 2.7 min.", "r²SCAN+rVV10 single point with band energies, 2 runs (cell with vacuum): 1.7 min (54 atoms, 10 k-points, bands at 21 k-points) and 14 min (162 atoms, 4 k-points, bands at 12 k-points) on 16 vCPUs (Intel Xeon).", "r²SCAN+rVV10 single point with band energies, 2 runs (18 atoms, bands at 1 k-point): 20 s (20 k-points) and 21 s (24 k-points) on 4 vCPUs (Intel Xeon).", "HSE06 single point with band energies (18 atoms, 24 k-points, bands at 1 k-point): 33 s on 16 vCPUs (Intel Xeon).", "HSE06 single point, 2 runs (cell with vacuum): 68 s (36 atoms, 3 k-points) and 2.3 min (108 atoms, 1 k-point) on 16 vCPUs (Intel Xeon).", "Together these used 16 vCPU-hours.", "These runs were for 4 cuts of its faces together."]}}